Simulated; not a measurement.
{"formula": "Mo2Cr3Fe", "space_group": "R-3m", "property": "magnetic ground state among collinear orders", "method": {"name": "r²SCAN", "program": "dft", "known_error": "On metals of V to Ni other than oxides and halides in our tests, it told rightly whether a magnet has a net moment or is an antiferromagnet in 82 of 96, made strong magnets' net moments 14% too large on average, and gave moments to 13 of 22 that have no magnetic order. Its competing phases and elements may have used any of our builds. Put on one zero, their energies agreed within 0.13 meV per atom in nine of ten, but about one magnetic run in fifty ended in another state."}, "notes": ["The moments are spins alone, and a site's is that within a sphere whose radius is about 0.4 of its atom's shortest bond.", "r²SCAN puts the magnetic metals Cr, Fe and Co too low in energy beside many of their compounds, so one that has been made can seem unstable, most of all where that element is among its competing phases.", "Plain r²SCAN's moments in the antiferromagnetic metals that we tested were about right where the measured ones are large, but 1 to 2 μB too high where those are about 2 μB or less. Plain r²SCAN also gives moments, small or large, to many metals that have no magnetic order."], "caution": "Some of these results are doubtful; see the notes after them.", "values": {"magnetic_order": "antiferromagnetic", "kind_of_order_is_decided_in_this_method": false, "net_moment_μB_per_formula_unit": 0.0, "site_moments_μB": {"Mo": [0.06, -0.06], "Cr": [0.34, -0.34, 0.0], "Fe": [2.38, -2.38]}, "list_of_orders": [{"order": "parallel spins", "energy_meV_per_magnetic_atom": 0}, {"order": "the ground state's order (spins opposed in 2/3 of the Fe–Fe pairs at 4.71 Å and 1/3 at 4.86 Å)", "energy_meV_per_magnetic_atom": 1.4}, {"order": "spins opposed in 2/3 of the Fe–Fe pairs at 4.71 Å and 2/3 at 4.86 Å", "energy_meV_per_magnetic_atom": 68}, {"order": "spins opposed in none of the Fe–Fe pairs at 4.71 Å and all at 4.86 Å", "energy_meV_per_magnetic_atom": 135}]}, "structure": {"cell": {"a": 4.708, "c": 12.06}, "sites": [["Mo", "6c", 0, 0, 0.3768], ["Cr", "9d", 0.5, 0, 0.5], ["Fe", "3a", 0, 0, 0]], "relaxed_in": "r²SCAN", "starting_structure": "a calculated one from the Alexandria database"}, "ground_state": {"method": "r²SCAN", "program": "dft", "energy_above_hull_meV_per_atom": 261}, "notes_on_the_results": {"notes": ["By their coarse meshes of k-points, the list's energies can be several meV off.", "The magnetic order is undecided, since the lowest states are too close to rank with confidence. One of them has a net moment of 3.1 μB per formula unit, and the values are for another. Spins are opposed in 2/3 of the Fe–Fe pairs at 4.71 Å and in 1/3 at 4.85 Å. The spins form alternating (101) layers, 3.9 Å apart.", "This is the lowest state found from 16 collinear starts. The list's distances and energies, per Fe, are from rougher runs with fewer k-points, on the structure relaxed from parallel spins. With the two compared states relaxed and with the full k-points, this state lies 3.2 meV per Fe below parallel spins. The list leaves out the state without moments, which lies at +349.", "In its magnetic order, a distortion strains the crystal by up to 0.3% and shifts atoms by up to 0.01 Å, which is averaged out in the structure that is given."]}}